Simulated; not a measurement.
{"formula": "BaMoO3", "space_group": "Pm-3m", "property": "surface energy and work function", "of": {"face": "(1 1 0)", "termination": "half a plane of O, with BaMoO at 1.44 Å beneath it as cut"}, "method": {"name": "r²SCAN on a slab", "program": "dft", "known_error": "In our r²SCAN tests on four faces of Fe and Ni, work functions were 0.25 to 1.0 eV too low, and Fe's mean surface energy matched measurement; other magnets' are untested."}, "notes": ["The slab was started in the crystal's magnetic order, and no other was tried at the face.", "The surface stress is rough: in our test on one face of a metal, it went from 0.8 to 1.9 N/m with the mesh and the thickness.", "The moments are sizes, for each element's outermost atoms, however deep those lie. Each is within a sphere whose radius is about 0.4 of its atom's shortest bond, so a change in that bond at the face changes the value by that alone.", "The cut leaves half of one plane on each side, and a face that ends in a whole plane can have very different values.", "The cut breaks 26.0 Ba–O (2.86 to 2.88 Å) and 8.7 Mo–O (2.04 Å) bonds per nm², for the two new faces together.", "In r²SCAN+U (U = 2.7 eV on Mo) the crystal is a metal. Here it's relaxed and cut without the U, since our slabs can't be started from the orbitals that it fills with one. The slab's d or f electrons may still have settled in other orbitals than the crystal's, which isn't checked directly.", "The slab's atoms weren't shaken in DFT, so any distortion that orders the orbitals at the face may have been missed. In our tests with a U on six faces whose ions have a choice of orbitals, shaking lowered two surface energies, by 12 and 23%.", "The slab is bare and stoichiometric. A learned potential (PET-OMat) chose its cut and starting positions, from which r²SCAN relaxed it, with its middle held. A reconstruction may have been missed, and no other thickness was tried.", "The remaining notes are on the crystal's structure and ground state.", "Without a U, r²SCAN can turn an insulating oxide or halide with moments into a metal.", "r²SCAN can give a metal moments that are too large, or that the real one lacks, and can choose the wrong order."], "caution": "The crystal's structure or ground state is in some doubt; see the notes after the results.", "structure": {"cell": {"a": 4.054}, "sites": [["Ba", "1a", 0, 0, 0], ["Mo", "1b", 0.5, 0.5, 0.5], ["O", "3c", 0, 0.5, 0.5]], "relaxed_in": "r²SCAN", "starting_structure": "a calculated one from the Materials Project", "slab": {"atoms": 40, "thickness_A": 11.5, "surface_cell": {"a": 5.77, "b": 8.02, "gamma": 90.0}}}, "values": {"surface_energy_J_per_m2": 1.4, "work_function_eV": 3.71, "tensile_surface_stress_averaged_over_directions_N_per_m": 0.6, "outer_atoms_move_out_from_slab_middle_A": {"O": -0.17}, "moment_within_spheres_of_topmost_atoms_μB": {"Mo": 0.65}, "their_moment_within_spheres_in_the_crystal_μB": {"Mo": 0.82}}, "ground_state": {"method": "r²SCAN", "program": "dft", "energy_above_hull_meV_per_atom": 0, "magnetic_order": "antiferromagnetic"}, "notes_on_the_results": {"notes": ["The remaining notes are on the crystal's structure and ground state.", "In its magnetic order, a distortion strains the crystal by up to 1.1%, which is averaged out in the structure that is given."]}, "run_times": {"this_property": ["The learned potential PET-OMat, first guess at the structure, which DFT may not use (10 atoms): 8 s on 4 vCPUs (Intel Xeon).", "The learned potential PET-OMat, screening and relaxations of candidate slabs, 3 runs (at most 96 atoms): from 54 s (1 face) to 2.4 min (7 faces) on 16 vCPUs (AMD EPYC), summing to 4.3 min.", "r²SCAN relaxation in a fixed cell, 4 runs (spin-polarised, cell with vacuum): from 4.9 min (30 atoms, 49 k-points, 6 steps) to 39 min (50 atoms, 28 k-points, 10 steps) on 16 vCPUs, summing to 80 min.", "r²SCAN single point, 7 runs (spin-polarised): from 32 s (10 atoms, 1,700 k-points) to 19 min (50 atoms, 60 k-points, cell with vacuum) on 16 vCPUs, summing to 37 min.", "r²SCAN single point with band energies (50 atoms, 60 k-points, bands at 18 k-points, spin-polarised, cell with vacuum): 11 min on 16 vCPUs (AMD EPYC).", "Together these used 35 vCPU-hours.", "These runs were for 4 cuts of its faces together."]}}